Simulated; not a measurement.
{"formula": "CaAl2O4", "space_group": "P2_1/c", "property": "point defect", "of": {"defect": "Li on Ca's site", "site": ["Ca", "4e", 0.4653, 0.2413, 0.1461]}, "method": {"name": "r²SCAN supercell at one k-point, searched from several starting structures in PBEsol, corrected for its size, and set against HSE06's band edges", "program": "VASP 6.6.1, with our DFT code for the band edges and the permittivity, and pydefect 0.10.1 for the correction", "known_error": "Twenty-four acceptors' levels were 0.26 eV from measured ones on average, and mostly too deep; formation energies were 0.5 eV off for Schottky and Frenkel pairs, nearly all in halides, and a like calculation of neutral oxygen vacancies was 0.8 eV off."}, "notes": ["Charges from +1 to −1 were calculated, in a supercell of 112 atoms whose images lie 11.7 Å apart. There, at one mean-value k-point, away from Γ, VASP relaxed nine defect structures with PBEsol, and then, with r²SCAN, the best at each charge that the defect held. A relaxation stops, often at its first step in the second functional, once it is predicted to gain under 4 meV more in the first or 8 meV in the second, and that gain is counted. One that runs out of steps may have up to 50 meV left. The size correction (after Kumagai and Oba) uses a static permittivity of 7.9 to 11.0 by axis. Of two sites it is on the one that is lowest at a charge of −1, by 0.12 eV in PBEsol. Its other charges were started only there, and on another site its levels may differ.", "The remaining notes are on the crystal's structure and ground state.", "The measured crystal that matches it was made under high pressure, and may be only metastable at normal pressure.", "A real form can lie above another if it is made at high pressure or temperature. DFT can also misrank two forms, as r²SCAN puts rutile above anatase, and hcp Co above bcc.", "The gap in r²SCAN is typically 20 to 30% too narrow, by our tests."], "caution": "Some of these results are doubtful; see the notes after them.", "values": {"host_band_gap_eV": 6.26, "stable_charges": [0, -1], "transition_levels": [{"charges": "0/-1", "above_valence_band_eV": 1.27, "below_conduction_band_eV": 4.99}], "formation_energy_with_fermi_level_at_valence_band_top_eV": {"+1": 2.88, "0": 2.87, "-1": 4.14}, "formation_energy_with_fermi_level_in_mid_gap_eV": 1.01, "growth_for_these_energies": {"favours_the_defect": "most", "chemical_potentials_from_elements_at_0_K_eV": {"Li": -3.19, "Ca": -5.5}, "in_equilibrium_with": ["O₂ gas at 1000 K and 1 bar", "solid Ca₅Al₆O₁₄ from the Materials Project", "solid LiAl₅O₈ from the Materials Project"]}, "unpaired_electrons": {"0": 1, "-1": 0}, "capture_of_a_carrier": {"charge_before": 0, "captures": "electron", "zero_phonon_line_eV": 4.99, "relaxation_energy_eV": 1.64, "mean_phonon_energy_meV": 65, "huang_rhys_factor": 25.2, "classical_barrier_to_nonradiative_capture_eV": 1.71, "emission_peak_if_radiative_eV": 3.35, "emission_width_at_300_K_eV": 0.83}}, "structure": {"cell": {"a": 7.937, "b": 8.604, "c": 10.274, "beta": 94.99}, "sites": [["Ca", "4e", 0.0008, 0.2141, 0.128], ["Ca", "4e", 0.4653, 0.2413, 0.1461], ["Al", "4e", 0.1787, 0.5559, 0.1388], ["Al", "4e", 0.2255, 0.0591, 0.3682], ["Al", "4e", 0.2934, 0.6081, 0.6162], ["Al", "4e", 0.304, 0.0976, 0.8901], ["O", "4e", 0.0212, 0.5156, 0.8301], ["O", "4e", 0.151, 0.7424, 0.0726], ["O", "4e", 0.2147, 0.0654, 0.0393], ["O", "4e", 0.23, 0.2442, 0.2921], ["O", "4e", 0.2712, 0.0777, 0.5376], ["O", "4e", 0.2844, 0.5752, 0.2974], ["O", "4e", 0.3495, 0.5665, 0.7824], ["O", "4e", 0.4886, 0.6578, 0.5612]], "relaxed_in": "r²SCAN", "starting_structure": "a measured one from the Crystallography Open Database"}, "ground_state": {"method": "r²SCAN", "program": "our DFT code", "energy_above_hull_meV_per_atom": 10, "magnetic_order": "none"}, "notes_on_the_results": {"notes": ["Aligned by the mean electrostatic potential, HSE06's valence-band top lies 0.82 eV below r²SCAN's, and its conduction-band bottom 0.19 eV above r²SCAN's, whose gap is 5.26 eV with the supercell's settings. Unless it is said below, a deep level stays put while those edges move, so its depth changes by that edge's shift.", "No positive state was found to be stable in the gap (though the crossing (+1/0) lies only 0.01 eV inside the valence band).", "At a charge of −1, it has 3 O at 1.98 to 2.03 Å, where Ca had 6 O at 2.29 to 2.66 Å (of which 3 O are now 3.06 to 3.27 Å away), and lies 0.9 Å off the site. At a charge of 0, with one unpaired electron and 85% of the atoms' spin on two O, it has 3 O at 1.94 to 2.17 Å, where Ca had 6 O at 2.29 to 2.66 Å (of which 3 O are now 3.08 to 3.26 Å away), and lies 0.8 Å off the site.", "At a charge of 0 the defect can capture an electron from the conduction-band bottom, which frees 4.99 eV. The atoms then move, by 3.2 amu^½ Å in mass-weighted distance, and give 1.64 eV to phonons, so the emission peaks at 3.35 eV. Of that relaxation, 0.41 eV is the correction for the cell's size, mostly for the ions' polarisation beyond it. The motion and its forces are only those within the cell. By the forces that set off that motion, the phonons' mean energy is 65 meV, and so the Huang–Rhys factor is 25. That makes the band 0.77 eV wide at half its height in the cold, and 0.83 eV at 300 K. The two states' parabolas cross 1.7 eV up, which is the classical barrier to capture without light. Any error in HSE06's gap passes into these energies. Stiff modes rule the phonons' mean energy, so the Huang–Rhys factor is a lower bound. In our tests in GaN, this method's emission peaks were 0.15 to 0.9 eV too low.", "O₂ is taken as no richer than at 1000 K and 1 bar, and all else is at 0 K. With the Fermi level less than 2.12 eV below the conduction-band bottom its energy is below zero, so it would form until it had pushed the Fermi level back.", "At a charge of +1, where it isn't stable, the last carriers may be the band's own, which only so small a cell holds near the defect. Only the nearest neighbours are listed, so longer bonds may be left out. HSE06 often makes so wide a gap too narrow, by a few tenths of an eV or, in the widest, by over 2 eV, so levels may lie further from one edge or both than is given, and one just inside the true gap may be missed. The edges' error also passes into the formation energies of charged states, and of those with a shallow or localised carrier.", "The remaining notes are on the crystal's structure and ground state.", "The crystal lies 10 meV per atom above another structure of this formula, one from the Materials Project in space group P2_1/m."]}, "run_times": {"this_property": ["Our DFT code, r²SCAN single point (56 atoms, 18 k-points): 10 s on 16 vCPUs (AMD EPYC).", "Our DFT code, HSE06 single point with band energies (56 atoms, 8 k-points, bands at 2 k-points): 3.9 min on 16 vCPUs (AMD EPYC).", "Our DFT code, r²SCAN single point with band energies (56 atoms, 36 k-points, bands at 4 k-points): 15 s on 16 vCPUs (AMD EPYC).", "Our DFT code, r²SCAN DFPT Γ-point phonons, permittivity and Born charges with their ground state (56 atoms, 18 k-points, further k-points of its own for the field's response): 2.3 min on 16 vCPUs (AMD EPYC).", "pydefect, finite-size charge corrections, 10 runs: 2 to 3 s each on 4 vCPUs, summing to 25 s.", "Its runs, timed or not, include those on the perfect crystal, and any on an element, but not those behind its hull of competing phases."]}}